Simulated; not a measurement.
{"material": "GaN with P on 8.33% of the anion sites, stress-free", "series": ["Wurtzites with 4 P on anion sites, in a cell of 48 formula units, stress-free: the host changes", "GaN with n P on anion sites, in a cell of 48 formula units, stress-free: the number n changes"], "method": "Plane-wave PAW DFT in our DFT code, with static nuclei, in a neutral periodic cell of 48 formula units, Ga48P4N44. Structures were searched with the learned potential PET-MAD, which also proposed the steps, and relaxed on r²SCAN+rVV10's forces at the k-point (¼, ¼, ¼). Values in r²SCAN, PBEsol and LDA are each relaxed again in that functional, on its own lattice, and HSE06's are single points on the r²SCAN+rVV10 structures. Energies, gaps and charges are taken on four k-points that include Γ, after a search for lower electronic states, which also tries spin in the main method, and in the others if the gap is narrow. A gap is between the last filled and the first empty level there, a defect's included. The smooth cutoff is centred at 570 eV, or 510 eV in HSE06. The cell's size and c/a are free, and it keeps its hexagonal or cubic shape. Coordinations are Hoppe's effective ones, with their weighted bond lengths. PET-MAD tried each compensating vacancy or guest anion on each site in turn, separately in each stress-free phase. The layered structure is the wurtzite's own cell, relaxed with each column's mean buckling held at zero, so it needn't be a minimum. Two cells' levels are lined up by the mean electrostatic potential at their N atoms. There is no vibrational, surface or interface energy.", "known_errors": ["The checks against measurements give mean differences, for r²SCAN+rVV10 unless another method is named. Our marks were set beforehand. A value's is in brackets, and changes between compositions or stresses have to be within 50% of their size, with 80% going the right way.", "The lattice constant a, against AlScN and GaScN films: 0.8% off on 13 values (mark 1%); the changes are 31% off; 9 of 9 go the right way. This met our marks.", "The ratio c/a, against AlScN, AlBN, GaScN and ZnMgO films: 0.9% off on 20 values (mark 1.5%); the changes are 33% off; 12 of 12 go the right way. This met our marks.", "The HSE06 gap, against AlScN, AlBN, AlYN and ZnMgO films: 12% off on 13 values (mark 10%); the changes are 39% off; 7 of 8 go the right way. This missed our marks.", "The dopant's share past which rock salt is lower than wurtzite, against where it first appears in films: 33% off on 4 values (mark 25%). This missed our marks. It's 49% against 35 to 40% in AlScN, 37% against 58% in ZnMgO, and 19% against 30% in AlCrN.", "Other dopants weren't checked, nor the effects of vacancies or strain.", "VASP's r²SCAN+rVV10 differs by 1% on 7 energies (of 339 meV per formula unit on average).", "In undoped crystals, on 33 energies (of 350 meV per formula unit on average), the differences from the RPA are 3% for r²SCAN+rVV10, 5% for r²SCAN, 9% for PBEsol, 6% for LDA and 4% for HSE06.", "A doped cell's stress-free phases are searched twice, the second time harder. So a lower form may remain.", "Another quasi-random arrangement of the dopants changed 36 energies between phases by 5% on average, and 27 meV per formula unit at most."], "energy_over_the_wurtzite_phase_meV_per_formula_unit": {"layered hexagonal (held flat)": {"r²SCAN+rVV10": 525.0, "r²SCAN": 525.8, "PBEsol": 497.6, "LDA": 518.1, "HSE06": 522.8, "methods_agree_on_the_sign": "yes"}, "zinc blende": {"r²SCAN+rVV10": 12.5, "r²SCAN": 13.0, "PBEsol": 12.1, "LDA": 10.6, "HSE06": 17.9, "methods_agree_on_the_sign": "yes"}}, "lowest_of_these": {"r²SCAN+rVV10": "wurtzite", "r²SCAN": "wurtzite", "PBEsol": "wurtzite", "LDA": "wurtzite", "HSE06": "wurtzite"}, "changes": {"from": "GaN, stress-free", "the layered hexagonal (held flat) phase's energy over the wurtzite phase's, in meV per formula unit": {"r²SCAN+rVV10": 34.8, "r²SCAN": 30.4, "PBEsol": 29.5, "LDA": 31.1, "HSE06": 33.1, "methods_agree_on_the_sign": "yes"}, "the zinc blende phase's energy over the wurtzite phase's, in meV per formula unit": {"r²SCAN+rVV10": -1.2, "r²SCAN": -1.0, "PBEsol": 0.5, "LDA": -0.2, "HSE06": -1.0, "methods_agree_on_the_sign": "too close to tell"}, "the wurtzite phase's gap, in eV": {"r²SCAN+rVV10": -0.36, "r²SCAN": -0.36, "PBEsol": -0.36, "LDA": -0.4, "HSE06": -0.46, "methods_agree_on_the_sign": "yes"}, "the wurtzite phase's last filled and first empty levels, in eV": {"HSE06": [0.42, -0.04]}}, "phases": {"wurtzite": {"search": "PET-MAD relaxed 251 starts, of which 251 kept this phase, and r²SCAN+rVV10 refined 17.", "r²SCAN+rVV10": {"a_A": 3.232, "c_A": 5.266, "c_over_a": 1.629, "mean_u": 0.3766, "least_and_most_buckling_of_a_column_A": [0.37, 0.71], "volume_per_cation_site_A3": 23.81, "by_element": {"Ga": {"coordination": 3.8, "bond_A": 1.965, "bader_charge_e": 1.61}, "N": {"coordination": 4.0, "bond_A": 1.957, "bader_charge_e": -1.65}, "P": {"coordination": 4.0, "bond_A": 2.247, "bader_charge_e": -1.13}}}, "r²SCAN": {"a_A": 3.239, "c_A": 5.277}, "PBEsol": {"a_A": 3.237, "c_A": 5.275}, "LDA": {"a_A": 3.207, "c_A": 5.229}, "gap_eV": {"r²SCAN+rVV10": 2.01, "r²SCAN": 2.0, "PBEsol": 1.53, "LDA": 1.73, "HSE06": 2.8}, "lowest_sites_found": [{"what": "P", "bonded_sites": ["Ga", "Ga", "Ga", "Ga"]}, {"what": "P", "bonded_sites": ["Ga", "Ga", "Ga", "Ga"]}, {"what": "P", "bonded_sites": ["Ga", "Ga", "Ga", "Ga"]}, {"what": "P", "bonded_sites": ["Ga", "Ga", "Ga", "Ga"]}]}, "layered hexagonal (held flat)": {"r²SCAN+rVV10": {"a_A": 3.341, "c_A": 4.929, "c_over_a": 1.475, "mean_u": 0.5, "least_and_most_buckling_of_a_column_A": [0.0, 0.0], "volume_per_cation_site_A3": 23.82, "by_element": {"Ga": {"coordination": 3.0, "bond_A": 1.925, "bader_charge_e": 1.64}, "N": {"coordination": 3.1, "bond_A": 1.913, "bader_charge_e": -1.68}, "P": {"coordination": 4.5, "bond_A": 2.27, "bader_charge_e": -1.14}}}, "r²SCAN": {"a_A": 3.34, "c_A": 4.991}, "PBEsol": {"a_A": 3.349, "c_A": 4.928}, "LDA": {"a_A": 3.32, "c_A": 4.876}, "gap_eV": {"r²SCAN+rVV10": 1.52, "r²SCAN": 1.48, "PBEsol": 1.04, "LDA": 1.27, "HSE06": 2.27}, "last_filled_and_first_empty_levels'_shifts_from_the_wurtzite_phase_eV": {"HSE06": [0.38, -0.16]}}, "rock salt": {"search": "PET-MAD relaxed 587 starts, of which 0 kept this phase, and r²SCAN+rVV10 refined 2.", "not_found": "In r²SCAN+rVV10 it distorted past our own limit of 0.40 Å rms. It ended 0.58 Å rms from that lattice's sites. That end lies at +845.8 meV per formula unit from the wurtzite phase."}, "zinc blende": {"search": "PET-MAD relaxed 251 starts, of which 251 kept this phase, and r²SCAN+rVV10 refined 18.", "r²SCAN+rVV10": {"a_A": 4.566, "volume_per_cation_site_A3": 23.8, "by_element": {"Ga": {"coordination": 3.9, "bond_A": 1.968, "bader_charge_e": 1.59}, "N": {"coordination": 4.0, "bond_A": 1.958, "bader_charge_e": -1.64}, "P": {"coordination": 4.0, "bond_A": 2.232, "bader_charge_e": -1.07}}}, "r²SCAN": {"a_A": 4.576}, "PBEsol": {"a_A": 4.574}, "LDA": {"a_A": 4.532}, "gap_eV": {"r²SCAN+rVV10": 1.58, "r²SCAN": 1.58, "PBEsol": 1.13, "LDA": 1.3, "HSE06": 2.31}, "last_filled_and_first_empty_levels'_shifts_from_the_wurtzite_phase_eV": {"HSE06": [0.22, -0.27]}, "lowest_sites_found": [{"what": "P", "bonded_sites": ["Ga", "Ga", "Ga", "Ga"]}, {"what": "P", "bonded_sites": ["Ga", "Ga", "Ga", "Ga"]}, {"what": "P", "bonded_sites": ["Ga", "Ga", "Ga", "Ga"]}, {"what": "P", "bonded_sites": ["Ga", "Ga", "Ga", "Ga"]}]}}, "r²SCAN+rVV10_structure_of_the_wurtzite_phase": {"cell_A": [[9.695, 0.0, 0.0], [0.0, 11.195, 0.0], [0.0, 0.0, 10.531]], "fractional_positions": {"Ga": "0.9987 0.0008 0.0023; 0.1679 0.2504 0.9698; 0.9798 0.1566 0.2534; 0.1645 0.4412 0.2539; 0.9987 0.0008 0.5023; 0.1679 0.2504 0.4698; 0.9798 0.1566 0.7534; 0.1645 0.4412 0.7539; 0.9979 0.5034 0.0028; 0.1622 0.7549 0.0024; 0.9970 0.6721 0.2522; 0.1649 0.9175 0.2523; 0.9979 0.5034 0.5028; 0.1622 0.7549 0.5024; 0.9970 0.6721 0.7523; 0.1649 0.9175 0.7523; 0.3328 0.9917 0.0023; 0.5021 0.2254 0.0039; 0.3535 0.1510 0.2537; 0.4988 0.4163 0.2198; 0.3328 0.9917 0.5023; 0.5021 0.2254 0.5039; 0.3535 0.1510 0.7537; 0.4989 0.4163 0.7198; 0.3131 0.5157 0.0037; 0.5018 0.7492 0.0023; 0.3339 0.6749 0.2523; 0.5044 0.9117 0.2524; 0.3131 0.5157 0.5037; 0.5018 0.7492 0.5023; 0.3339 0.6749 0.7523; 0.5044 0.9117 0.7524; 0.6697 0.9946 0.0023; 0.8319 0.2500 0.0024; 0.6687 0.1632 0.2528; 0.8348 0.4167 0.2524; 0.6697 0.9946 0.5023; 0.8319 0.2500 0.5024; 0.6687 0.1632 0.7528; 0.8348 0.4167 0.7524; 0.6868 0.5101 0.0033; 0.8355 0.7533 0.0025; 0.6680 0.6658 0.2523; 0.8311 0.9134 0.2525; 0.6868 0.5101 0.5034; 0.8355 0.7533 0.5025; 0.6680 0.6658 0.7522; 0.8311 0.9134 0.7525", "N": "0.9953 0.9942 0.1891; 0.9931 0.1642 0.4373; 0.1595 0.4257 0.4363; 0.9953 0.9942 0.6891; 0.9931 0.1642 0.9373; 0.1595 0.4257 0.9363; 0.9941 0.5088 0.1890; 0.1643 0.7526 0.1899; 0.9990 0.6692 0.4398; 0.1631 0.9183 0.4396; 0.9941 0.5088 0.6890; 0.1643 0.7526 0.6899; 0.9990 0.6692 0.9398; 0.1631 0.9183 0.9396; 0.3375 0.9888 0.1890; 0.5071 0.2410 0.1864; 0.3361 0.1532 0.4365; 0.3375 0.9888 0.6890; 0.5071 0.2410 0.6864; 0.3361 0.1532 0.9365; 0.3305 0.5135 0.1865; 0.5035 0.7483 0.1896; 0.3291 0.6778 0.4390; 0.5023 0.9140 0.4399; 0.3305 0.5135 0.6865; 0.5035 0.7483 0.6896; 0.3291 0.6778 0.9390; 0.5023 0.9140 0.9399; 0.6676 0.9974 0.1898; 0.8267 0.2509 0.1892; 0.6726 0.1579 0.4390; 0.8399 0.4158 0.4391; 0.6676 0.9974 0.6898; 0.8267 0.2509 0.6892; 0.6726 0.1579 0.9390; 0.8399 0.4158 0.9391; 0.6735 0.5025 0.1872; 0.8312 0.7506 0.1893; 0.6713 0.6725 0.4391; 0.8354 0.9161 0.4393; 0.6735 0.5025 0.6872; 0.8312 0.7506 0.6893; 0.6713 0.6725 0.9391; 0.8354 0.9161 0.9393", "P": "0.1689 0.2517 0.1847; 0.1689 0.2517 0.6846; 0.4977 0.4149 0.4346; 0.4977 0.4149 0.9346"}}, "run_times": ["one phase's search with PET-MAD, and its r²SCAN+rVV10 relaxations in our DFT code, 6 runs (96 atoms): 518 to 7,802 s each on 8 vCPUs (AMD EPYC, AMD EPYC 9755, Intel Xeon).", "one route's r²SCAN+rVV10 relaxations and elastic bands in our DFT code, with starts and steps from PET-MAD (96 atoms): 1,014 s on 8 vCPUs (AMD EPYC 9755).", "r²SCAN+rVV10 single points in our DFT code, with a search for lower electronic states and Bader charges (96 atoms): 879 s on 8 vCPUs (AMD EPYC 9755).", "the phases, bands and saddle relaxed again in r²SCAN, in our DFT code, with steps from PET-MAD (96 atoms): 882 s on 8 vCPUs (AMD EPYC 9755).", "r²SCAN single points in our DFT code, with a search for lower electronic states (96 atoms): 153 s on 8 vCPUs (AMD EPYC 9755).", "the phases, bands and saddle relaxed again in PBEsol, in our DFT code, with steps from PET-MAD (96 atoms): 475 s on 8 vCPUs (AMD EPYC 9755).", "PBEsol single points in our DFT code, with a search for lower electronic states (96 atoms): 83 s on 8 vCPUs (AMD EPYC 9755).", "the phases, bands and saddle relaxed again in LDA, in our DFT code, with steps from PET-MAD (96 atoms): 355 s on 8 vCPUs (AMD EPYC 9755).", "LDA single points in our DFT code, with a search for lower electronic states (96 atoms): 75 s on 8 vCPUs (AMD EPYC 9755).", "HSE06 single points in our DFT code, with a search for lower electronic states (96 atoms): 35 s on one H100."]}